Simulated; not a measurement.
{"formula": "Li4CuI5", "space_group": "R3m", "property": "band gap", "method": {"name": "HSE06, without phonons or spin–orbit coupling, but for the values that name the coupling", "program": "dft", "known_error": "In our tests on 80 compounds of Cu or Ag, HSE06 missed the measured gap by 0.35 eV on average, and was usually too narrow."}, "notes": ["The change that spin–orbit coupling makes to the gap is from HSE06 made self-consistent with it.", "The remaining notes are on the crystal's structure and ground state.", "r²SCAN binds monovalent Cu in halides too weakly against divalent Cu and the metal, by 0.3 to 0.5 eV for each Cu atom in our tests against measurement. So it makes the real CuCl, CuBr and CuI unstable, and halides with less Cu too stable."], "values": {"band_gap_eV": 3.5, "gap_type": "direct", "valence_top_at": "Γ", "conduction_bottom_at": "Γ", "least_direct_gap_eV": 3.5, "band_gap_with_spin_orbit_eV": 3.32, "least_direct_gap_with_spin_orbit_eV": 3.32}, "structure": {"cell": {"a": 4.403, "c": 54.707}, "sites": [["Li", "3a", 0, 0, 0], ["Li", "3a", 0, 0, 0.197], ["Li", "3a", 0, 0, 0.4011], ["Li", "3a", 0, 0, 0.5985], ["Cu", "3a", 0, 0, 0.7982], ["I", "3a", 0, 0, 0.0502], ["I", "3a", 0, 0, 0.2471], ["I", "3a", 0, 0, 0.4512], ["I", "3a", 0, 0, 0.6486], ["I", "3a", 0, 0, 0.8461]], "relaxed_in": "r²SCAN+rVV10", "starting_structure": "a calculated one from the Alexandria database"}, "ground_state": {"method": "r²SCAN+rVV10", "program": "dft", "energy_above_hull_meV_per_atom": 17, "band_gap_eV": 2.35, "band_gap_with_spin_orbit_eV": 2.26, "magnetic_order": "none"}, "run_times": {"this_property": ["HSE06 single point with band energies (10 atoms, 25 k-points, bands at 1 k-point): 19 s on 16 vCPUs (Intel Xeon).", "HSE06 single point (10 atoms, 16 k-points): 7 s on 16 vCPUs (AMD EPYC).", "HSE06+SOC single point (10 atoms, 16 k-points): 2.1 min on 16 vCPUs (Intel Xeon).", "Together these used 41 vCPU-minutes."]}}